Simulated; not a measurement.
{"formula": "YIr2", "space_group": "P6_3/mmc", "property": "electric field gradients and quadrupole couplings", "method": {"name": "r²SCAN", "program": "dft", "known_error": "These runs use's own PAW data, which differ from the ground state's."}, "notes": ["The gradients are for atoms at rest. Vzz is the tensor's principal value of largest size. A coupling is the size of eQVzz/h, for the isotope's tabulated quadrupole moment Q (Stone, IAEA, INDC(NDS)-0833, 2021). A site's number counts its element's sites in the structure's order.", "Spin–orbit coupling is left out, which can move the gradients at and beside Ir. In our tests it moved some heavy elements' by next to nothing, and Bi's in Bi₂Se₃ by over half."], "caution": "Some of these results are doubtful; see the notes after them.", "structure": {"cell": {"a": 5.332, "c": 8.679}, "sites": [["Y", "4f", "1/3", "2/3", 0.0677], ["Ir", "2a", 0, 0, 0], ["Ir", "6h", 0.8302, 0.6604, 0.25]], "relaxed_in": "r²SCAN", "starting_structure": "a calculated one from the Alexandria database"}, "values": {"sites": {"Y": {"Vzz_1e21_V_per_m2": -0.04}, "Ir1": {"Vzz_1e21_V_per_m2": -9.59, "asymmetry": 0.0, "Vzz_axis": "along c", "isotope": "191Ir", "quadrupole_coupling_size_MHz": 189, "highest_NQR_line_MHz": 94.6}, "Ir2": {"Vzz_1e21_V_per_m2": -20.2, "asymmetry": 0.03, "Vzz_axis": "at right angles to c", "isotope": "191Ir", "quadrupole_coupling_size_MHz": 400, "highest_NQR_line_MHz": 200}}}, "ground_state": {"method": "r²SCAN", "program": "dft", "energy_above_hull_meV_per_atom": 0, "magnetic_order": "none"}, "notes_on_the_results": {"notes": ["By Löwdin's projections in the DFT code, Ir1's d orbitals hold 7.92 electrons, and dxy + dx²−y² − (dxz + dyz)/2 − dz² is +0.30, with z along the axis of Vzz; Ir2's d orbitals hold 7.97 electrons, and dxy + dx²−y² − (dxz + dyz)/2 − dz² is +0.20, with z along the axis of Vzz. These counts move charge from anions to cations, so they compare only between sites with like neighbours, and to about 0.03 electron. A positive imbalance makes Vzz more positive, but uneven p orbitals, which aren't counted, often outweigh it.", "The gradient at Ir1 and Ir2 is less sure than the known error says.", "At Y, a coarser mesh of k-points may change the gradient by up to a quarter, or by 0.04 × 10²¹ V/m² where it is small.", "At Y the asymmetry comes out as 0.00. Only Vzz is given as a value, and it shows only that the gradient is near zero, since in a metal so small a one may be mostly the k-mesh's noise."]}, "run_times": {"this_property": ["r²SCAN single point with electric field gradients (12 atoms, 1,152 k-points): 43 s on 4 vCPUs (Intel Xeon).", "r²SCAN single point with electric field gradients on a coarser k-mesh as a check (12 atoms, 600 k-points): 28 s on 4 vCPUs (Intel Xeon).", "r²SCAN single point (12 atoms, 600 k-points): 23 s on 4 vCPUs (AMD EPYC).", "Together these used 6.3 vCPU-minutes."]}}